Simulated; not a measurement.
{"formula": "Ba3SrCu4", "space_group": "P3m1", "property": "Bader charges", "method": {"name": "r²SCAN+rVV10, with Bader's analysis of the density", "program": "our DFT code", "known_error": "In our tests on over 100 crystals, our DFT code's and VASP's mean charges of an element differed by 0.01 e in the median, and by about 0.3 e at most, in perchlorates, where our DFT code's match a calculation with all the electrons."}, "notes": ["Sites are numbered by element in the order of the structure's list, and are given only where an element's atoms differ by 0.05 e or more.", "A Bader charge is not an oxidation state: in a salt it's usually smaller, and in an alloy it also counts how the atoms share the space.", "Our own script averages the atoms' charges, and gives any maximum of the density on a bond between two like atoms of a non-metal or metalloid to those atoms.", "Electrons between the atoms, as in an electride, count as an atom's unless the density has a maximum there."], "structure": {"cell": {"a": 4.385, "c": 16.179}, "sites": [["Ba", "1a", 0, 0, 0], ["Ba", "1a", 0, 0, 0.2568], ["Ba", "1b", "1/3", "2/3", 0.5119], ["Sr", "1b", "1/3", "2/3", 0.7596], ["Cu", "1a", 0, 0, 0.6415], ["Cu", "1b", "1/3", "2/3", 0.1282], ["Cu", "1c", "2/3", "1/3", 0.1283], ["Cu", "1c", "2/3", "1/3", 0.6413]], "relaxed_in": "r²SCAN+rVV10", "starting_structure": "a calculated one from the Open Quantum Materials Database"}, "values": {"mean_charges_e": {"Ba": 0.78, "Sr": 0.83, "Cu": -0.79}, "charges_of_unlike_sites_e": {"Ba1": 0.86, "Ba2": 0.71, "Ba3": 0.75, "Cu1": -0.85, "Cu2": -0.74, "Cu3": -0.72, "Cu4": -0.85}, "mean_basin_volumes_Å3": {"Ba": 43.9, "Sr": 38.5, "Cu": 24.8}}, "ground_state": {"method": "r²SCAN+rVV10", "program": "our DFT code", "energy_above_hull_meV_per_atom": 6, "magnetic_order": "none"}, "run_times": {"this_property": ["Our DFT code, r²SCAN+rVV10 single point with Bader charges (8 atoms, 363 k-points): 53 s on 4 vCPUs (AMD EPYC)."]}}